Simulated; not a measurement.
{"formula": "NaMnPdO4", "space_group": "Imma", "property": "electric field gradients and quadrupole couplings", "method": {"name": "r²SCAN+U (U = 1.7 eV on Mn)", "program": "dft", "known_error": "In our tests on 74 crystals, none a known magnet or with a U, 83 quadrupole couplings lay typically 10% from the measured ones, but small ones can be far off, and in four salts with nearly degenerate d orbitals Fe's Mössbauer splittings were mostly 1.6 to 3 times too large."}, "notes": ["The gradients are for atoms at rest. Vzz is the tensor's principal value of largest size. A coupling is the size of eQVzz/h, for the isotope's tabulated quadrupole moment Q (Stone, IAEA, INDC(NDS)-0833, 2021). A site's number counts its element's sites in the structure's order.", "The gradients are those of the magnetic state, whose order, uneven filling of the orbitals or slight distortion can give a site a gradient or an asymmetry that the structure's symmetry forbids. Where it makes a site's atoms differ, the largest is given. An NQR line leaves out the hyperfine field of that order, which would split it.", "The remaining notes are on the crystal's structure and ground state.", "In our tests on oxides, the gap in r²SCAN with a U missed measured ones by 0.5 eV on average, and was about as often too wide as too narrow.", "r²SCAN+U can choose the wrong magnetic order, or give one to a crystal that really has none."], "caution": "Some of these results are doubtful; see the notes after them.", "structure": {"cell": {"a": 5.906, "b": 6.205, "c": 9.074}, "sites": [["Na", "4e", 0, 0.25, 0.6476], ["Mn", "4c", 0.25, 0.25, 0.25], ["Pd", "4a", 0, 0, 0], ["O", "8h", 0, 0.0447, 0.2216], ["O", "8i", 0.2173, 0.25, 0.0064]], "relaxed_in": "r²SCAN+U (U = 1.7 eV on Mn)", "starting_structure": "a calculated one from the Alexandria database"}, "values": {"sites": {"Na": {"Vzz_1e21_V_per_m2": 0.22, "asymmetry": 0.63, "Vzz_axis": "along a", "isotope": "23Na", "quadrupole_coupling_size_MHz": 0.544, "highest_NQR_line_MHz": 0.289}, "Mn": {"Vzz_1e21_V_per_m2": -4.77, "asymmetry": 0.8, "isotope": "55Mn", "quadrupole_coupling_size_MHz": 38.1, "highest_NQR_line_MHz": 10.4}, "Pd": {"Vzz_1e21_V_per_m2": null}, "O1": {"Vzz_1e21_V_per_m2": 7.78, "asymmetry": 0.76, "isotope": "17O", "quadrupole_coupling_size_MHz": 4.82, "highest_NQR_line_MHz": 1.32}, "O2": {"Vzz_1e21_V_per_m2": -12.5, "asymmetry": 0.47, "isotope": "17O", "quadrupole_coupling_size_MHz": 7.72, "highest_NQR_line_MHz": 2.23}}}, "ground_state": {"method": "r²SCAN+U", "program": "dft", "energy_above_hull_meV_per_atom": 73, "magnetic_order": "antiferromagnetic"}, "notes_on_the_results": {"notes": ["In 10²¹ V/m², Vzz comes out as +0.66 (asymmetry 0.96) at Pd. That isn't given as a value, since it's what is left of large parts that cancel, on which our codes have disagreed.", "Where the asymmetry is near 1, Vzz's sign and axis say little.", "The remaining notes are on the crystal's structure and ground state.", "The electrons with a U may settle in several states, and this is the lowest that a search found in this cell."]}, "run_times": {"this_property": ["r²SCAN+U single point with electric field gradients (14 atoms, 245 k-points, spin-polarised): 19 s on 16 vCPUs (AMD EPYC)."]}}